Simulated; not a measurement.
{"formula": "PtSe2", "space_group": "P-3m1", "property": "the optical frequencies, with the atoms that move in each", "method": {"name": "lattice dynamics at Γ, starting from the crystal as relaxed in r²SCAN0", "program": "our DFT code", "run_in": "r²SCAN0", "as_run": ["Our DFT code calculated the vibrations at Γ by perturbation theory in r²SCAN0, for the relaxed crystal."], "in_general": "The harmonic frequencies at the zone centre of the primitive cell are calculated in the ground state's own method and magnetic order, for a metal or an insulator. They leave out the longitudinal shift, anharmonicity and the rest of the zone, so they can't show that a crystal is stable. Against 15 or more crystals' measurements, r²SCAN's and HSE06's highest frequency was typically 2 or 3% off, more if soft. Our DFT code gives the force constants, or VASP the forces on displaced atoms, from which our own scripts take them. The scripts impose the crystal's symmetry and the acoustic sum rule, and find the modes."}, "notes": ["Our DFT code calculated the vibrations at Γ by perturbation theory in r²SCAN0, for the relaxed crystal."], "structure": {"cell": {"a": 3.677, "c": 6.034}, "sites": [["Pt", "1a", 0, 0, 0], ["Se", "2d", "1/3", "2/3", 0.2162]], "relaxed_in": "r²SCAN0", "starting_structure": "a measured one from the Crystallography Open Database"}, "values": {"lowest_optical_vibration_at_Γ_in_cm⁻¹": 194, "highest_vibration_at_Γ_without_the_longitudinal_shift_in_cm⁻¹": 248}, "notes_on_the_results": {"notes": ["Optical vibrations at Γ in cm⁻¹, each with the element that has the largest share of its kinetic energy: 194 (×2, 100% Se), 217 (100% Se), 235 (×2, 55% Se), 248 (55% Se). In a polar crystal these are the transverse frequencies.", "Each element's frequency in cm⁻¹, if one of its atoms moved in every primitive cell, all in step, with the other atoms held, as a root mean square over sites and directions: Pt 160 and Se 190. That leaves out the forces between an atom and its own copies, the nearest 3.7 Å away, so an atom that moved alone could be far faster. The root mean square of all the frequencies at Γ, with the three acoustic ones as zero, is 181 cm⁻¹."]}, "run_times": {"this_calculation": ["Our DFT code, r²SCAN0 DFPT Γ-point phonons with their ground state (3 atoms, 375 k-points): 2.6 min on 16 vCPUs (AMD EPYC)."]}}